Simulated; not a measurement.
{"formula": "Y4ZnTe3", "space_group": "Cmmm", "property": "Bader charges", "method": {"name": "r²SCAN+rVV10, with Bader's analysis of the density", "program": "our DFT code", "known_error": "In our tests on over 100 crystals, our DFT code's and VASP's mean charges of an element differed by 0.01 e in the median, and by about 0.3 e at most, in perchlorates, where our DFT code's match a calculation with all the electrons."}, "notes": ["Sites are numbered by element in the order of the structure's list, and are given only where an element's atoms differ by 0.05 e or more.", "A Bader charge is not an oxidation state: in a salt it's usually smaller, and in an alloy it also counts how the atoms share the space.", "Our own script averages the atoms' charges, and gives any maximum of the density on a bond between two like atoms of a non-metal or metalloid to those atoms.", "Electrons between the atoms, as in an electride, count as an atom's unless the density has a maximum there.", "The values leave out spin–orbit coupling."], "values": {"mean_charges_e": {"Y": 1.64, "Zn": -2.04, "Te": -1.5}, "charges_of_unlike_sites_e": {"Te1": -1.42, "Te2": -1.54}, "mean_basin_volumes_Å3": {"Y": 17.4, "Zn": 34.7, "Te": 40.4}}, "structure": {"cell": {"a": 8.854, "b": 12.197, "c": 4.176}, "sites": [["Y", "4g", 0.2705, 0, 0], ["Y", "4j", 0, 0.2645, 0.5], ["Zn", "2c", 0.5, 0, 0.5], ["Te", "2d", 0, 0, 0.5], ["Te", "4e", 0.25, 0.25, 0]], "relaxed_in": "r²SCAN+rVV10", "starting_structure": "a calculated one from the Alexandria database"}, "ground_state": {"method": "r²SCAN+rVV10", "program": "our DFT code", "energy_above_hull_meV_per_atom": 27, "magnetic_order": "none"}, "run_times": {"this_property": ["Our DFT code, r²SCAN+rVV10 single point with Bader charges (8 atoms, 384 k-points): 31 s on 4 vCPUs (AMD EPYC)."]}}